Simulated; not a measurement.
{"formula": "Li3NbO4", "space_group": "I-43m", "property": "Pockels effect", "method": {"name": "r²SCAN perturbation theory for χ⁽²⁾, the Raman tensors, the Born charges and the vibrations at Γ, in a clamped cell at 0 K and at low optical frequency", "program": "The DFT code, with our own scripts for combining those by Veithen, Gonze and Ghosez's formula", "known_error": "In our tests on ten bulk crystals with gaps over 1.5 eV in r²SCAN, a main entry was typically 16% from the measured one and 0.6 to 1.3 times it, but three or four times off against films of AlN and GaN, and other entries were rougher."}, "notes": ["r is in Voigt's notation, with x, y and z along a, b and c. Symmetry gives the entries that aren't listed, and all change sign in the inverted crystal.", "Each largest value is over all polarisations of the light and directions of the field. The field's sense, which isn't given, is the one that makes r positive, and its parts' signs follow that.", "A field E changes the refractive index n by −n³rE/2.", "A direction in square brackets is a lattice vector's.", "The remaining notes are on the crystal's structure and ground state.", "In a wide-gap oxide of Ti, V, Nb, Ta, Mo or W, the gap in r²SCAN is typically 0 to 15% below the measured edge of absorption, by our tests."], "structure": {"cell": {"a": 8.397}, "sites": [["Li", "24g", 0.121, 0.121, 0.3938], ["Nb", "8c", 0.3594, 0.3594, 0.3594], ["O", "8c", 0.1134, 0.1134, 0.1134], ["O", "24g", 0.1229, 0.1229, 0.6373]], "relaxed_in": "r²SCAN", "starting_structure": "a measured one from the Crystallography Open Database"}, "values": {"largest_r_pm_per_V": 1.24, "largest_n3r_pm_per_V": 8.83, "largest_n3r_over_the_permittivity_along_the_field_pm_per_V": 0.51, "of_the_largest_r": {"light_polarised": "along [111]", "field": "along [111]", "electrons_part_pm_per_V": 0.22, "ions_part_pm_per_V": 1.02, "clamped_permittivity_along_the_field": 17.3, "vibrations_that_give_most": [{"frequency_cm-1": 311, "part_pm_per_V": 1.11, "kinetic_energy": "50% on O and 45% on Li"}, {"frequency_cm-1": 337, "part_pm_per_V": -0.84, "kinetic_energy": "77% on O and 22% on Li"}, {"frequency_cm-1": 258, "part_pm_per_V": 0.44, "kinetic_energy": "53% on Li, 29% on O and 19% on Nb"}]}, "r_pm_per_V": {"r41": -1.08}, "electrons_parts_pm_per_V": {"r41": -0.19}, "ions_parts_pm_per_V": {"r41": -0.89}, "refractive_index": 1.922}, "ground_state": {"method": "r²SCAN", "program": "dft", "energy_above_hull_meV_per_atom": 0, "magnetic_order": "none"}, "notes_on_the_results": {"notes": ["The electrons' response keeps r²SCAN's own gap, which is about 4.5 eV on its k-mesh, though a mesh can miss the band edges. The cell is clamped, as above its acoustic resonances, so the part that a piezoelectric strain adds is left out.", "The product n³r is largest for about the same light and field as r.", "The ratio of n³r to the clamped permittivity along the field is largest for about the same light and field as r."]}, "run_times": {"this_property": ["r²SCAN DFPT Raman tensors and χ⁽²⁾ with their ground state (32 atoms, 3×3×3 k-mesh): 17 min on 16 vCPUs (AMD EPYC).", "r²SCAN DFPT Γ-point phonons, permittivity and Born charges with their ground state (32 atoms, 32 k-points): 5.3 min on 16 vCPUs (Intel Xeon).", "Together these used 6.0 vCPU-hours."]}}